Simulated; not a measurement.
{"formula": "Cu2Ga2Te3Se", "space_group": "C2", "property": "large polarons", "method": {"name": "r²SCAN+rVV10, by Fröhlich's model and Feynman's solution of it, from the band masses, the Born charges and the vibrations at Γ, with the response to a field in r²SCAN", "program": "dft", "known_error": "In our tests on six simple semiconductors and halides, the electrons' coupling lay within 20% of the value that follows from measurements in five (listed by Devreese, arXiv:cond-mat/0004497) and was half of it in CuCl (whose measured phonon we took from memory), and holes, edges of d or f bands and compounds of Pb, Bi or Po weren't tested."}, "notes": ["Spin–orbit coupling is left out. Where an edge is made of the levels of Te or Se, other than s levels, it can change that carrier's mass severalfold, and the other values change with the mass.", "Masses are in electron masses, at the polar phonons' energy from each band edge, and α is the Fröhlich coupling. The model leaves out short-range forces, which can trap a carrier whatever its α.", "The remaining notes are on the crystal's structure and ground state.", "r²SCAN+rVV10 puts Cu's and Ag's filled d levels too high, so such a compound's gap is typically 0.6 to 1.1 eV too narrow, and can close.", "With spin–orbit coupling a gap in r²SCAN+rVV10 is usually too narrow, so it needn't be nearer the real one than the gap without."], "caution": "Some of these results are doubtful; see the notes after them.", "values": {"electron_frohlich_coupling": 0.087, "electron_polaron_binding_meV": 2.3, "electron_polaron_mass_m_e": 0.083, "hole_frohlich_coupling": 0.182, "hole_polaron_binding_meV": 4.8, "hole_polaron_mass_m_e": 0.35, "mean_longitudinal_polar_phonon_meV": 26}, "structure": {"cell": {"a": 13.085, "b": 5.904, "c": 5.892, "beta": 116.36}, "sites": [["Cu", "4c", 0.1189, 0, 0.8558], ["Ga", "4c", 0.1216, 0.4752, 0.3824], ["Te", "2a", 0, 0.7449, 0], ["Te", "4c", 0.2497, 0.736, 0.7633], ["Se", "2b", 0, 0.2322, 0.5]], "relaxed_in": "r²SCAN+rVV10", "starting_structure": "a calculated one from the Open Quantum Materials Database"}, "ground_state": {"method": "r²SCAN+rVV10", "program": "dft", "energy_above_hull_meV_per_atom": 12, "magnetic_order": "none"}, "notes_on_the_results": {"notes": ["ε∞ is 11.16 and ε₀ is 13.1, and 1/ε∞ − 1/ε₀, as a mean over directions, is 0.0135. The longitudinal polar modes that screen most lie between 22 and 29 meV.", "Electrons, at Γ: the conductivity mass is 0.082, and α uses ⟨√m⟩² = 0.079. Summed over the polar modes, α is 0.09, and with a mean phonon of 26 meV the length √(ħ/2mω) is 42.9 Å. The polaron is bound by 2.3 meV, and its mass is 0.083.", "Holes, at Γ: the conductivity mass is 0.34, and α uses ⟨√m⟩² = 0.36. Summed over the polar modes, α is 0.18, and with a mean phonon of 26 meV the length √(ħ/2mω) is 20.0 Å. The polaron is bound by 4.8 meV, and its mass is 0.35. With the band's anisotropy, the coupling adds to the polaron's mass, to first order, as α = 0.24 would in a round band. By direction and band, the masses run from about 0.079 to 1.7 or more, so one mass stands for them only roughly.", "Each band within 0.12 eV of an edge is calculated out to 0.4 Å⁻¹ from it, and interpolated smoothly between the calculated directions. The conductivity mass is from the carriers' mean squared speed in those bands, by Boltzmann's weights. Their kT is set to two fifths of the phonons' energy, so that a parabolic band's current would be carried at that energy.", "For the coupling and the range of masses, a band is taken as a parabola in each direction, which understates α and the polaron's mass where it flattens further out. Where it doesn't reach the phonons' energy, the parabola is fitted where it comes nearest to that, and is rough. In the coupling, a split-off band counts by its Boltzmann factor at 300 K, or is left out if it's over 0.04 eV away and flat in some direction. A polaron's mass is the conductivity mass times the factor that Feynman's whole solution gives for the ellipsoid that best fits its band.", "With so narrow a calculated gap, ε∞ and a light band's mass can be far off, and the polarons' values with them."]}, "run_times": {"this_property": ["r²SCAN+rVV10 finite-difference Γ-point phonons with their ground state (8 atoms, 200 k-points): 3.4 min on 16 vCPUs (AMD EPYC).", "r²SCAN DFPT permittivity and Born charges with their ground state (8 atoms, 200 k-points, further k-points of its own for the field's response): 2.8 min on 16 vCPUs (AMD EPYC).", "r²SCAN+rVV10 single point with band energies (8 atoms, 135 k-points, bands at 105 k-points): 13 s on 16 vCPUs (AMD EPYC).", "r²SCAN+rVV10 single point with band energies, 3 runs (8 atoms, 135 k-points): from 21 s (bands at 17 k-points) to 46 s (bands at 169 k-points) on 4 vCPUs, summing to 90 s.", "Together these used 1.8 vCPU-hours."]}}